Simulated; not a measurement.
{"material": "amorphous SiO₂/largely crystalline HfO₂ with an oxide layer of 75% La and 25% Dy", "family": "dipole layers between amorphous silica and largely crystalline hafnia", "design": {"dopant": "La", "codopant": "Dy", "share": 25}, "added_cations_1e14_per_cm2": {"Dy": 1.81, "La": 5.44}, "method": "Learned potentials made this structure. NEP89 quenched the two films, and PET-MAD relaxed them, and then, with every mass set to 25 u, melted the middle of the stack at 5000 K, held it at 3200 K for 4.5 ps, cooled it to 1400 K in 9 ps and then to 100 K, and relaxed it. r²SCAN in our DFT code at 500 eV (PAW, Γ point, dipole correction) then relaxed it for up to 12 steps, towards 0.12 eV/Å. Atoms tagged 0 stayed where the potentials put them, and those tagged 2 moved as one body. The undoped stacks' and crystalline oxides' values were calculated beforehand in our DFT code, with the same PAW files. A threshold shift is the vacuum step of a blank, which is the same stack with a layer of HfO₂, less this stack's. The learned potential is poor for open 4f shells, so it melted Y in place of Dy, and only the DFT relaxation tells the two apart. There Dy is trivalent, with its 4f electrons held in the core, so their levels are left out of the gap.", "check_against_measurements": "This method missed its check: for six elements, differences between mean shifts were 0.32 V off, where 0.25 was allowed and predicting no change gives 0.44. That supports a large change's direction, and not its size. The other quantities are unchecked. Measured with Dy alone, in other stacks: about −0.25 V from a 1 nm cap, of which an unknown share reached the interface (Van Elshocht et al., Journal of Vacuum Science and Technology B 27, 209, 2009).", "limits": "There is no silicon channel, gate metal or fixed charge, and the layer was put at the interface by hand. The potentials have no explicit long-range electrostatics. PET-MAD's energies favour large dipoles more than r²SCAN's do, so it probably exaggerates differences between layers. The slab's free faces can set its gap. The melt's height is fixed by an assumed volume for each oxide, which the added thickness mostly repeats.", "note": "This is one small glass. Its step scatters from glass to glass by 0.6 to 1.2 V, depending on the layer, so only the mean of many is a prediction. A state's shares are as our DFT code divides it among the atoms, and another division would give other shares.", "caution": "Some of these results are doubtful; see the notes after them.", "zero_of_the_shifts": "The blank only adds HfO₂ to HfO₂, which should shift nothing, yet its vacuum step lies 0.26 ± 0.05 V from that of the stack with no layer, for an unknown cause. So the zero of these shifts is unsure by about that much, and those from the blank were mostly more negative than the measured ones.", "threshold_shift_of_all_cells_V": {"mean": -0.62, "standard_error": 0.06, "cells": 127, "mean_from_the_stack_with_no_layer": -0.359}, "r2SCAN": {"vacuum_step_hafnia_less_silica_eV": -1.789, "slab_gap_eV": 3.972, "highest_filled_state_shares": {"O": 0.93, "Si": 0.01, "Hf": 0.01, "La": 0.04, "Dy": 0.01}, "lowest_empty_state_shares": {"O": 0.41, "Si": 0.0, "Hf": 0.58, "La": 0.01, "Dy": 0.0}, "threshold_shift_V": 0.112, "largest_force_left_eV_per_angstrom": 0.084, "dopants": {"Dy": {"effective_coordination_number": 5.13, "oxygen_bond_angstrom": 2.236, "share_of_its_oxygens_on_Si": 0.2, "share_of_its_oxygens_on_Hf": 0.8}, "La": {"effective_coordination_number": 5.54, "oxygen_bond_angstrom": 2.455, "share_of_its_oxygens_on_Si": 0.43, "share_of_its_oxygens_on_Hf": 0.57}}, "Si_O_Si_bridges": 42, "oxygens_on_one_Si": 12, "O_O_bonds": 0}, "structure_from_the_learned_potentials": {"cell_angstrom": [10.5, 10.5, 29.0], "elements": "O O O O Si O O Si Si Si O O Si O O O O Si Si O O O O O Si Si O Si O O O O O Si Si Si O Si Si Si Si O O O O O O Si O O O O O O O O O O Si Si Si O O Si O O Si O O O Si O O O Hf O O Hf O O O Hf O O Hf O Hf Hf O O O O Hf Hf Hf O O O Hf Hf O O O O O O O Hf Hf Hf Hf O O Hf Hf O O O O Hf O O Hf Hf O Hf O Hf O O O Hf O O O O O O Hf O O O O O La La Dy La O O O O O La O O O O O La O Dy O La", "tags": "01001011111001110110111010011010100000000111001001101010000100000110111021211212122221222112111221122222221111111222111112112112121212122222121111111111111111111111", "positions_angstrom": [[6.782, 2.084, 7.27], [8.584, 8.863, 10.494], [2.41, 1.189, 8.068], [6.141, 0.869, 5.03], [1.849, 4.65, 11.879], [6.708, 7.78, 6.299], [6.424, 3.722, 14.382], [8.894, 3.424, 11.64], [10.308, 5.167, 9.596], [7.006, 4.93, 13.428], [5.114, 2.282, 11.769], [4.824, 8.987, 5.151], [7.979, 6.825, 6.717], [3.502, 1.026, 10.37], [4.78, 5.976, 9.807], [1.196, 4.87, 10.383], [10.348, 5.186, 7.952], [2.286, 0.434, 9.521], [8.487, 7.509, 9.673], [9.706, 1.882, 7.673], [2.628, 3.182, 11.818], [7.586, 2.462, 11.553], [9.773, 6.606, 10.092], [5.014, 4.557, 7.467], [6.389, 1.429, 11.21], [10.426, 5.354, 6.337], [1.465, 5.712, 5.885], [3.84, 10.178, 15.109], [2.19, 9.372, 9.08], [2.702, 5.34, 8.163], [9.227, 4.087, 10.203], [10.083, 3.88, 5.78], [10.093, 2.354, 12.03], [9.359, 0.531, 8.507], [7.016, 2.098, 5.657], [4.957, 0.007, 5.759], [5.346, 5.989, 5.209], [6.513, 0.741, 8.127], [1.21, 9.049, 7.791], [5.143, 7.518, 5.818], [9.977, 2.309, 6.126], [7.143, 6.824, 10.376], [1.065, 0.69, 10.561], [0.779, 4.584, 13.058], [9.336, 6.486, 5.841], [7.905, 10.429, 8.146], [5.23, 7.512, 12.106], [2.366, 6.455, 7.036], [0.948, 1.643, 5.791], [6.644, 0.199, 12.238], [6.16, 1.087, 9.66], [7.331, 5.355, 6.906], [2.931, 5.807, 12.25], [8.602, 1.874, 5.317], [4.0, 3.514, 9.614], [1.222, 7.476, 7.581], [6.362, 3.542, 5.257], [3.753, 7.246, 6.682], [2.174, 0.802, 6.471], [5.733, 6.345, 11.079], [5.979, 4.816, 6.187], [10.334, 9.829, 8.066], [5.356, 10.391, 7.356], [4.13, 4.898, 8.784], [1.809, 9.721, 6.443], [9.699, 7.587, 16.734], [3.781, 2.544, 10.889], [3.577, 0.885, 5.651], [9.159, 0.963, 10.035], [6.087, 5.083, 12.054], [10.135, 0.848, 11.303], [8.545, 7.534, 8.037], [7.667, 5.633, 22.143], [9.491, 6.837, 20.143], [2.415, 6.752, 22.44], [2.508, 7.193, 20.293], [4.769, 4.436, 19.056], [9.417, 1.5, 22.441], [0.102, 9.933, 15.727], [7.665, 8.159, 21.951], [2.182, 2.904, 15.087], [4.165, 4.168, 23.54], [4.157, 2.912, 21.957], [5.915, 8.125, 23.903], [2.415, 1.503, 22.441], [0.625, 1.883, 18.091], [5.917, 6.751, 22.435], [4.164, 9.417, 23.538], [2.418, 5.318, 23.97], [4.917, 0.908, 15.2], [8.443, 0.613, 17.748], [0.662, 8.158, 21.954], [7.631, 7.816, 19.575], [8.8, 9.466, 16.524], [9.269, 2.561, 17.18], [5.918, 5.316, 23.963], [0.663, 2.909, 21.958], [5.958, 1.848, 20.22], [4.075, 2.711, 19.757], [5.916, 1.501, 22.44], [9.416, 2.873, 23.911], [2.413, 8.125, 23.909], [5.915, 0.065, 23.966], [2.416, 0.067, 23.967], [4.165, 0.386, 22.147], [7.665, 2.909, 21.955], [5.989, 6.846, 20.353], [9.669, 5.84, 17.869], [0.623, 2.909, 19.849], [3.05, 5.669, 18.642], [3.695, 7.017, 13.643], [2.688, 10.339, 14.002], [9.823, 10.394, 12.551], [0.665, 9.414, 23.538], [7.666, 9.413, 23.536], [9.416, 0.064, 23.968], [3.69, 2.01, 17.94], [9.046, 9.344, 19.832], [1.02, 9.392, 18.453], [7.829, 0.403, 19.653], [1.968, 7.016, 14.75], [7.666, 0.384, 22.149], [0.639, 8.045, 19.821], [4.495, 8.393, 19.855], [9.415, 8.122, 23.906], [2.322, 0.507, 18.27], [2.252, 4.116, 19.737], [7.667, 4.167, 23.536], [3.516, 9.976, 19.419], [9.414, 5.316, 23.965], [7.504, 3.117, 17.773], [0.666, 4.165, 23.542], [2.295, 1.604, 20.263], [5.914, 2.876, 23.908], [2.76, 4.967, 16.868], [0.666, 0.382, 22.148], [0.668, 5.631, 22.149], [2.414, 2.876, 23.913], [9.417, 6.75, 22.436], [4.157, 8.161, 21.953], [9.31, 1.666, 20.33], [4.164, 5.635, 22.148], [1.051, 6.627, 18.309], [2.957, 10.078, 16.548], [7.077, 1.447, 14.305], [7.191, 4.157, 19.716], [1.37, 8.332, 16.384], [4.212, 3.328, 15.88], [7.73, 6.072, 18.32], [4.262, 7.29, 18.171], [6.3, 9.454, 19.885], [7.651, 9.483, 14.941], [7.238, 6.393, 14.135], [7.713, 8.643, 12.556], [4.526, 8.668, 14.897], [7.33, 8.535, 17.662], [9.96, 4.478, 16.45], [9.729, 4.139, 19.092], [8.49, 4.428, 12.845], [0.814, 1.133, 14.212], [9.144, 1.875, 15.351], [1.213, 4.874, 15.111], [4.562, 5.83, 14.858], [6.089, 7.234, 16.097]]}, "structure_after_r2SCAN": {"cell_angstrom": [10.5, 10.5, 29.0], "elements": "O O O O Si O O Si Si Si O O Si O O O O Si Si O O O O O Si Si O Si O O O O O Si Si Si O Si Si Si Si O O O O O O Si O O O O O O O O O O Si Si Si O O Si O O Si O O O Si O O O Hf O O Hf O O O Hf O O Hf O Hf Hf O O O O Hf Hf Hf O O O Hf Hf O O O O O O O Hf Hf Hf Hf O O Hf Hf O O O O Hf O O Hf Hf O Hf O Hf O O O Hf O O O O O O Hf O O O O O La La Dy La O O O O O La O O O O O La O Dy O La", "tags": "01001011111001110110111010011010100000000111001001101010000100000110111021211212122221222112111221122222221111111222111112112112121212122222121111111111111111111111", "positions_angstrom": [[6.782, 2.084, 7.27], [8.732, 8.919, 10.399], [2.41, 1.189, 8.068], [6.141, 0.869, 5.03], [1.93, 4.665, 11.87], [6.708, 7.78, 6.299], [6.744, 4.016, 14.31], [8.941, 3.533, 11.501], [10.395, 5.213, 9.573], [7.22, 5.199, 13.292], [5.137, 2.382, 11.717], [4.824, 8.987, 5.151], [7.979, 6.825, 6.717], [3.525, 1.008, 10.36], [4.826, 5.986, 9.757], [1.275, 4.933, 10.389], [10.348, 5.186, 7.952], [2.295, 0.431, 9.516], [8.591, 7.536, 9.646], [9.706, 1.882, 7.673], [2.606, 3.134, 11.781], [7.594, 2.622, 11.481], [9.883, 6.653, 10.078], [5.014, 4.557, 7.467], [6.415, 1.543, 11.164], [10.426, 5.354, 6.337], [1.465, 5.712, 5.885], [4.222, 10.585, 14.752], [2.191, 9.37, 9.083], [2.702, 5.34, 8.163], [9.292, 4.115, 10.054], [10.083, 3.88, 5.78], [10.107, 2.447, 11.917], [9.359, 0.531, 8.507], [7.016, 2.098, 5.657], [4.957, 0.007, 5.759], [5.346, 5.989, 5.209], [6.513, 0.741, 8.127], [1.21, 9.049, 7.791], [5.143, 7.518, 5.818], [9.977, 2.309, 6.126], [7.246, 6.855, 10.292], [1.077, 0.715, 10.557], [0.854, 4.53, 13.039], [9.336, 6.486, 5.841], [7.905, 10.429, 8.146], [5.276, 7.692, 11.843], [2.366, 6.455, 7.036], [0.948, 1.643, 5.791], [6.737, 0.341, 12.176], [6.154, 1.157, 9.634], [7.331, 5.355, 6.906], [3.046, 5.755, 12.344], [8.602, 1.874, 5.317], [3.956, 3.52, 9.596], [1.222, 7.476, 7.581], [6.362, 3.542, 5.257], [3.753, 7.246, 6.682], [2.174, 0.802, 6.471], [5.823, 6.445, 10.959], [5.979, 4.816, 6.187], [10.334, 9.829, 8.066], [5.356, 10.391, 7.356], [4.13, 4.898, 8.784], [1.809, 9.721, 6.443], [10.141, 8.065, 16.466], [3.789, 2.532, 10.854], [3.577, 0.885, 5.651], [9.145, 1.029, 10.01], [6.153, 5.263, 12.029], [10.131, 0.909, 11.259], [8.545, 7.534, 8.037], [8.162, 6.141, 21.78], [10.001, 7.359, 19.791], [2.91, 7.26, 22.077], [3.008, 7.667, 19.948], [5.247, 4.903, 18.661], [9.912, 2.008, 22.078], [0.498, 10.405, 15.387], [8.159, 8.667, 21.588], [2.616, 3.286, 14.888], [4.66, 4.676, 23.177], [4.652, 3.42, 21.594], [6.41, 8.632, 23.54], [2.91, 2.011, 22.078], [1.099, 2.396, 17.741], [6.412, 7.258, 22.072], [4.659, 9.925, 23.175], [2.913, 5.826, 23.607], [5.361, 1.244, 14.916], [8.907, 1.071, 17.409], [1.157, 8.666, 21.591], [8.112, 8.319, 19.258], [9.253, 9.899, 16.237], [9.737, 3.014, 16.85], [6.413, 5.824, 23.6], [1.158, 3.417, 21.596], [6.431, 2.352, 19.882], [4.543, 3.203, 19.411], [6.411, 2.009, 22.077], [9.911, 3.381, 23.548], [2.908, 8.633, 23.546], [6.41, 0.573, 23.603], [2.911, 0.575, 23.604], [4.66, 0.894, 21.785], [8.16, 3.417, 21.593], [6.462, 7.335, 20.003], [10.153, 6.335, 17.604], [1.101, 3.408, 19.502], [3.525, 6.149, 18.318], [3.964, 7.252, 13.435], [3.092, 10.842, 13.648], [9.782, 10.519, 12.523], [1.16, 9.922, 23.175], [8.161, 9.921, 23.174], [9.911, 0.571, 23.605], [4.209, 2.415, 17.633], [9.5, 9.858, 19.488], [1.418, 9.918, 18.095], [8.287, 0.917, 19.309], [2.247, 7.393, 14.488], [8.161, 0.892, 21.786], [1.149, 8.558, 19.459], [4.972, 8.892, 19.499], [9.91, 8.63, 23.543], [2.759, 0.992, 17.91], [2.752, 4.603, 19.433], [8.162, 4.675, 23.173], [3.881, 10.394, 19.083], [9.909, 5.824, 23.602], [7.986, 3.549, 17.5], [1.161, 4.673, 23.18], [2.776, 2.089, 19.91], [6.409, 3.384, 23.545], [3.163, 5.369, 16.616], [1.161, 0.89, 21.785], [1.162, 6.139, 21.786], [2.909, 3.384, 23.55], [9.912, 7.258, 22.073], [4.652, 8.669, 21.591], [9.81, 2.155, 19.974], [4.659, 6.143, 21.786], [1.555, 7.153, 17.957], [3.355, 10.534, 16.204], [7.52, 1.713, 14.072], [7.648, 4.664, 19.375], [1.784, 8.831, 16.04], [4.682, 3.737, 15.632], [8.216, 6.564, 18.014], [4.756, 7.764, 17.814], [6.751, 9.969, 19.564], [7.97, 9.79, 14.762], [7.528, 6.693, 13.887], [7.904, 8.83, 12.473], [4.796, 9.019, 14.556], [7.742, 9.012, 17.391], [10.402, 4.943, 16.213], [10.208, 4.668, 18.855], [8.632, 4.641, 12.622], [1.263, 1.715, 13.85], [9.581, 2.345, 15.045], [1.636, 5.259, 14.903], [4.915, 6.201, 14.698], [6.438, 7.738, 15.879]]}, "notes_on_the_results": {"known_limit": "Where our DFT code holds a lanthanide's 4f shell in the core, it uses pslibrary's PAW files with an added f projector. That projector was set by agreement with VASP, so a repeat in VASP isn't wholly independent. "}, "run_times": ["melt and quench of 2 cells with the learned potential PET-MAD, 64 runs (164 atoms): 2,838 to 6,521 s each on 4 vCPUs (AMD EPYC, Intel Xeon).", "r²SCAN relaxation in our DFT code, 127 runs (164 atoms): 148 to 838 s each on 16 vCPUs (AMD EPYC, Intel Xeon).", "HSE06 single point in our DFT code, 4 runs (164 atoms): 502 to 893 s each on 16 vCPUs (AMD EPYC, Intel Xeon)."]}